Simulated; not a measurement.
{"formula": "CaCoNb2N4", "space_group": "Cmcm", "property": "orbital make-up of the electronic states", "method": {"name": "r²SCAN, with Löwdin's projections of the states", "program": "our DFT code", "known_error": "In our tests on 61 crystals, our DFT code and VASP agreed within 0.05 eV on a centre and 1 point on a share nine times in ten, but another choice of orbitals often changes a share by 10 to 60% of itself, and typically moves a centre by 0.1 eV, or by 0.3 for an early metal's d and 0.7 for a metal's p."}, "notes": ["Our DFT code projects the states on free atoms' orbitals, made orthogonal by Löwdin's method, and our own script averages over energy, so counts and shares are approximate.", "A shell's centre is the mean energy of the middle 80% of its filled states, over all its element's atoms, and its marks are the means around their 10% and 90% points. Its count includes its share of the bonds, so a formally empty shell has one too.", "What a shell has below the lowest energy that is counted, as in the 2s bands of N, O and F, is left out, so its count can be short.", "Energies are from the Fermi level, and states are counted down to −12 eV. A shell may have gaps between its marks, so its centre is a mean and needn't be a level. Weight in a distant band can pull a mark far out, and the centre too.", "Densities of states are of both spins, and are converged to about 5%, except beside narrow peaks and in dips. Those at the Fermi level are averaged over about 0.1 eV, so beside a steep edge they take in its tail.", "The rest of the states lies in shells that aren't named, such as most elements' outer s, or in no orbital, as between the atoms. Most metals' empty p shells aren't projected on, so their neighbours' counts and shares take in part of that weight.", "The empty d shell of Ca is projected on for the shares, and not for the counts.", "The d shell of Ca is wide enough to take in part of the neighbours' states, so its weight at the Fermi level can be too high.", "The remaining notes are on the crystal's structure and ground state.", "r²SCAN can give a metal moments that are too large, or that the real one lacks, and can choose the wrong order.", "r²SCAN puts the magnetic metals Cr, Fe and Co too low in energy beside many of their compounds, so this crystal's energy above the hull may be too high."], "caution": "The crystal's structure or ground state is in some doubt; see the notes after the results.", "values": {"filled_shells": {"Co 3d": {"electrons_per_atom": 7.5, "centre_eV": -3.12, "lower_mark_eV": -6.0, "upper_mark_eV": -0.8}, "Nb 4d": {"electrons_per_atom": 3.2, "centre_eV": -4.55, "lower_mark_eV": -6.8, "upper_mark_eV": -1.1}, "N 2p": {"electrons_per_atom": 4.2, "centre_eV": -4.75, "lower_mark_eV": -6.6, "upper_mark_eV": -1.7}}, "states_at_the_fermi_level_per_eV_per_atom": 0.1, "mean_states_per_eV_per_atom_in_ranges_from_the_fermi_level": {"−1.5 to 0 eV": 0.38, "−0.3 to 0 eV": 0.13, "0 to 0.3 eV": 0.16, "0 to 1.5 eV": 0.37}, "shares_at_the_fermi_level_percent": {"Nb 4d": 36, "Co 3d": 31, "N 2p": 26, "Ca 3d": 3, "the rest": 4}, "states_at_the_fermi_level_per_eV_per_atom_of_its_element": {"Ca 3d": 0.024, "Co 3d": 0.26, "Nb 4d": 0.15, "N 2p": 0.055}}, "structure": {"cell": {"a": 3.127, "b": 10.634, "c": 10.786}, "sites": [["Ca", "4c", 0, 0.1071, 0.25], ["Co", "4c", 0, 0.8396, 0.25], ["Nb", "8f", 0, 0.3691, 0.0521], ["N", "4a", 0, 0, 0], ["N", "4c", 0, 0.4408, 0.25], ["N", "8f", 0, 0.2713, 0.6093]], "relaxed_in": "r²SCAN", "starting_structure": "a calculated one from the Alexandria database"}, "ground_state": {"method": "r²SCAN", "program": "our DFT code", "energy_above_hull_meV_per_atom": 46, "magnetic_order": "antiferromagnetic"}, "notes_on_the_results": {"notes": ["Within 1.5 eV of the Fermi level the density of states, per eV and atom and averaged over about 0.1 eV, is highest (0.84) at −1.00 eV. It stays above half of that from −1.18 to −0.78 eV. Within 1.5 eV of the Fermi level it is lowest (0.086) at −0.05 eV.", "The remaining notes are on the crystal's structure and ground state.", "The ground state's bands, in r²SCAN, touch or overlap only slightly, and that functional can close a real gap."]}, "run_times": {"this_property": ["Our DFT code, r²SCAN single point with density of states, 2 runs (16 atoms, 576 k-points, 2,904-point k-mesh for the density of states, spin-polarised): 4.5 to 5.2 min each on 16 vCPUs (AMD EPYC).", "Of these, the runs added for the analysis of the shells (methods run: r²SCAN) used 83 vCPU-minutes.", "Of these, the runs added for the analysis of the Fermi level (methods run: r²SCAN) used 73 vCPU-minutes.", "A calculation may also rest on runs that weren't added for it."]}}